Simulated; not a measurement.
{"formula": "C8H10FeN4O6S2", "space_group": "P-1", "property": "band gap and magnetic moments under pressure", "method": {"name": "r²SCAN+rVV10, from cells of slightly less and more volume with the shape and atoms relaxed, at 0 K", "program": "dft", "known_error": "In our tests of r²SCAN on nine mostly stiff crystals without moments, the gap's dE/d ln V was on average 1.0 eV from the measured one and its dE/dP 7 meV per GPa, though a soft crystal's error per GPa can be many times that, and those tests say nothing of a magnet's slopes."}, "notes": ["Its molecules, chains or layers are only weakly bound to one another, so the modulus, and any slope per GPa, is rough.", "The remaining notes are on the crystal's structure and ground state.", "Without a U, the gap in r²SCAN+rVV10 of a compound with moments on an open d shell can be several times too narrow.", "r²SCAN+rVV10 can choose the wrong magnetic order, or give one to a crystal that really has none."], "caution": "Some of these results are doubtful; see the notes after them.", "structure": {"cell": {"a": 6.852, "b": 6.97, "c": 7.223, "alpha": 90.99, "beta": 103.71, "gamma": 114.4}, "sites": [["Fe", "1a", 0, 0, 0], ["C", "2i", 0.1065, 0.7983, 0.651], ["C", "2i", 0.1811, 0.6512, 0.7272], ["C", "2i", 0.2654, 0.8007, 0.3845], ["C", "2i", 0.3113, 0.5915, 0.6394], ["O", "2i", 0.0015, 0.1223, 0.2788], ["O", "2i", 0.2414, 0.291, 0.9895], ["O", "2i", 0.4011, 0.4692, 0.7033], ["N", "2i", 0.1507, 0.864, 0.4793], ["N", "2i", 0.3488, 0.6699, 0.4702], ["H", "2i", 0.0914, 0.9684, 0.4143], ["H", "2i", 0.1491, 0.5932, 0.8594], ["H", "2i", 0.2988, 0.3416, 0.8771], ["H", "2i", 0.3606, 0.3705, 0.105], ["H", "2i", 0.442, 0.6208, 0.4046], ["S", "2i", 0.3055, 0.8812, 0.1722]], "relaxed_in": "r²SCAN+rVV10", "starting_structure": "a measured one from the Crystallography Open Database"}, "values": {"gap_slope_with_pressure_meV_per_GPa": -21.3, "gap_slope_with_log_volume_eV": 0.62, "least_direct_gap_slope_with_log_volume_eV": 0.57, "log_moment_slope_with_log_volume": -0.01, "hydrostatic_bulk_modulus_GPa": 29.0}, "ground_state": {"method": "r²SCAN+rVV10", "program": "dft", "energy_above_hull_meV_per_atom": 129, "band_gap_eV": 1.2, "magnetic_order": "ferromagnetic", "kind_of_order_is_decided_in_this_method": false}, "notes_on_the_results": {"notes": ["With 2% less and more volume (steps of 0.02 in ln V), and the shape and atoms relaxed, in the same magnetic order, the pressure changes by +0.62 and −0.54 GPa, which is a bulk modulus of 29.0 GPa. Each 1% of volume changes a by 0.22%, b by 0.35% and c by 0.19%, and the angles too.", "The r²SCAN+rVV10 gap changes by −14 meV when squeezed and by +11 meV when stretched, so dE/d ln V is 0.62 eV and dE/dP is −21.3 meV per GPa.", "The least direct gap changes by −13 meV when squeezed and by +10 meV when stretched, so its dE/d ln V is 0.57 eV and its dE/dP is −19.5 meV per GPa.", "The integral of the spin density's size, which is 0.13 μB per atom, changes by +0.03% when squeezed and by −0.03% when stretched, so d ln m/d ln V is −0.01. The net moment doesn't change.", "A slope of under 1 eV in the volume is within the method's error, so even its sign is unsure.", "The remaining notes are on the crystal's structure and ground state.", "The magnetic order is undecided, since the lowest states are too close to rank with confidence."]}, "run_times": {"this_property": ["r²SCAN+rVV10 relaxation in a fixed cell, 11 runs (31 atoms, 150 k-points, spin-polarised): from 24 s (1 step) to 79 s (6 steps) on 16 vCPUs (AMD EPYC), summing to 10 min.", "r²SCAN+rVV10 single point with band energies, 3 runs (31 atoms, 150 k-points, bands at 73 k-points, spin-polarised): 24 to 27 s each on 16 vCPUs (AMD EPYC), summing to 76 s.", "Together these used 3.0 vCPU-hours."]}}